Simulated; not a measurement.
{"what": "The passage of one Sb atom through monolayer 1T-PtS₂ with one S vacancy in the upper face.", "series": ["Metals through monolayer 1T-PtS₂ with one S vacancy in the upper face (the metal changes)", "Sb through openings in monolayer 1T-PtS₂ (the opening changes)", "Sb through sheets with one chalcogen vacancy in the upper face (the sheet changes)"], "method": "Plane-wave PAW DFT in our DFT code, with a smooth cutoff about 570 eV, Gaussian smearing of 0.01 eV, a dipole correction and a search for lower electronic states at each minimum and top. Structures, and every value that names no other method, are from r²SCAN+rVV10 on Γ alone, at its own lattice constant. The values of HSE06+rVV10, rev-vdW-DF2, RPBE are single points at those structures, and not their own minima or saddles. HSE06's rVV10 has our DFT code's own fitted damping. RPBE has no dispersion. Each value under energies includes the change that r²SCAN+rVV10 gave on a Γ-centred 3×3 k-mesh. The periodic cell is neutral, with one guest, and the sheet free-standing, with no substrate, metal film or field. Energies are static, with no zero-point or thermal terms, and with collinear spin and no spin–orbit coupling.", "search": "The learned potential PET-MAD-S 1.6 proposed the structures: it dropped the atom on up to ten spots of each face (or of one, where they're alike) and put it at 16 random places in the sheet, all within 2.6 Å of the defect's middle, and relaxed 6 ways through, of which 1 had its minima relaxed in DFT. The minima and tops given here were then relaxed in r²SCAN+rVV10, with every atom free and the cell fixed, the tops by a climbing elastic band. The atom was also dropped into the widest channel in r²SCAN+rVV10 itself. The path is the lowest over all those hops, which may be joined through copies by symmetry. Hops that looked far lower than the highest weren't climbed. No path was tried on which the atom stays behind in place of one of the sheet's, so a lower route may exist.", "lab_check": "The barriers are unchecked, as we found no measured one for a metal's passage through a known opening. Against related measurements, mostly on supported sheets or bulk crystals, r²SCAN+rVV10 missed two of our marks. Taking a top under the free atom's energy plus 0.3 eV as passable, it gave 4 of 5 reported outcomes (3 of them inferred with DFT's help), but not the only one that was blocked, Au at bilayer silica. For K on graphene it gave a binding 46% (0.46 eV) stronger, and a height just over 7% lower, than those on graphite, against marks of 25% and 7%. It met our marks on 6 bond lengths in graphene's holes (1.2% off on average; 4 are EXAFS fits of N-doped carbon powders) and on adatoms' sites and magnetism (5 of 6 right, but not Co's site).", "known_errors": "The search can miss a lower path or minimum. A second one, with other random starts and twice the effort, moved 5 of 58 random cases' barriers by over 0.1 eV: one down by 0.4 eV (53%), and four up by 8 to 14%. Another learned potential led DFT to a barrier over 0.1 eV lower in 2 of 27 (by 4 to 5%), and to such a deeper minimum in 1 of 28 (by 7% of its binding). Cells about twice as large moved 10 barriers by 0.05 eV on average (1.5% of their mean, but 45% of the smallest), and their binding energies by up to 7%, though the cases that depend most on the k-mesh weren't among them. In 4 cases VASP, on the same structures, differed by up to 0.02 eV in the barrier (at most 8%) and up to 0.13 eV in the binding energy (29% of that one).", "definitions": "A minimum counts if the guest has pulled none of the sheet's atoms from its place and lies within 3.4 Å of the defect's axis, or else only where no other was found. A landing is the lowest such one that an atom dropped from that side relaxed into, which can lie within the sheet, or at which the proposed paths stopped at over 1.8 Å from the middle on that side, if the way from there has the same top. A barrier is the path's top over that landing, so it leaves out the energy to get away again afterwards. The binding energy is the free atom's and the empty sheet's, less that of the deepest minimum that counts, which needn't lie on the path. A height is over the sheet's middle plane, as that lies about the atom. The solid metal is rhombohedral Sb.", "doubts": ["Some of these results are doubtful; see the notes after them."], "empty_sheet": {"cell": "Pt16S31", "unstrained_lattice_constant_A": 3.524, "faces_are_alike": false, "widest_straight_channel_radius_to_the_nuclei_A": 1.98, "cell_moment_muB": {"r²SCAN+rVV10": 0.0, "HSE06+rVV10": 0.0, "rev-vdW-DF2": 0.0, "RPBE": 0.0}, "highest_filled_and_lowest_empty_level_from_the_upper_vacuum_eV": {"r²SCAN+rVV10": [-6.29, -5.02], "HSE06+rVV10": [-6.51, -4.86]}, "about": "This is the lowest form that was found from starts near the plain cut. One whose atoms have hopped to other sites could be lower.", "largest_move_as_the_opening_relaxed_A": 0.09}, "free_atom_moment_muB": {"r²SCAN+rVV10": 3.0, "HSE06+rVV10": 3.0, "rev-vdW-DF2": 3.0, "RPBE": 3.0}, "energies": {"barrier_from_above_eV": {"r²SCAN+rVV10": 3.13, "HSE06+rVV10": 3.24, "rev-vdW-DF2": 2.84, "RPBE": 2.66}, "barrier_from_below_eV": {"r²SCAN+rVV10": 1.34, "HSE06+rVV10": 1.42, "rev-vdW-DF2": 1.26, "RPBE": 1.26}, "binding_energy_eV": {"r²SCAN+rVV10": 3.52, "HSE06+rVV10": 3.79, "rev-vdW-DF2": 3.44, "RPBE": 2.42}, "top_over_the_free_atom_eV": {"r²SCAN+rVV10": -0.39, "HSE06+rVV10": -0.55, "rev-vdW-DF2": -0.61, "RPBE": 0.24}, "deepest_minimum_over_the_solid_metal_eV": {"r²SCAN+rVV10": -0.73}, "top_over_the_solid_metal_eV": {"r²SCAN+rVV10": 2.4}, "deepest_minimum_over_an_adatom_on_the_perfect_sheet_eV": {"r²SCAN+rVV10": -2.59, "HSE06+rVV10": -2.7, "rev-vdW-DF2": -2.31, "RPBE": -2.14}, "top_over_an_adatom_on_the_perfect_sheet_eV": {"r²SCAN+rVV10": 0.54, "HSE06+rVV10": 0.54, "rev-vdW-DF2": 0.53, "RPBE": 0.52}}, "rates": {"about": "log₁₀ of the passages a second of an atom at the upper landing, by Arrhenius's law with an assumed, and not calculated, attempt frequency of 10¹³ per second. It leaves out getting away on the far side, and the atom's leaving by easier ways.", "at_100_C": {"r²SCAN+rVV10": -29.3, "HSE06+rVV10": -30.8, "rev-vdW-DF2": -25.4, "RPBE": -22.9, "spread_in_decades": 7.8}, "at_400_C": {"r²SCAN+rVV10": -10.4, "HSE06+rVV10": -11.3, "rev-vdW-DF2": -8.3, "RPBE": -6.9, "spread_in_decades": 4.3}}, "landing_from_above": {"nearest_neighbours_A": {"Pt": [2.61, 2.65, 2.69]}, "guest_hirshfeld_moment_muB": 0.17, "guest_bader_charge_e": 0.75, "largest_move_of_a_sheet_atom_A": 0.2, "cell_moment_muB": {"r²SCAN+rVV10": 1.0, "HSE06+rVV10": 1.0, "rev-vdW-DF2": 1.0, "RPBE": 1.0}, "highest_filled_and_lowest_empty_level_from_the_upper_vacuum_eV": {"r²SCAN+rVV10": [-6.06, -5.8], "HSE06+rVV10": [-6.36, -5.78]}}, "landing_from_below": {"nearest_neighbours_A": {"S": [2.41], "Pt": [2.64]}, "guest_hirshfeld_moment_muB": 0.44, "guest_bader_charge_e": 0.94, "sheet_bonds_opened": ["Pt–S from 2.40 to 3.39 Å"], "largest_move_of_a_sheet_atom_A": 0.85, "cell_moment_muB": {"r²SCAN+rVV10": 1.0, "HSE06+rVV10": 1.0, "rev-vdW-DF2": 1.0, "RPBE": 1.0}, "highest_filled_and_lowest_empty_level_from_the_upper_vacuum_eV": {"r²SCAN+rVV10": [-5.88, -5.38], "HSE06+rVV10": [-6.06, -5.24]}}, "structures": {"about": "Cartesian positions in Å, from r²SCAN+rVV10, of the guest and of 24 of the sheet's atoms about its way.", "cell": [[14.094, 0.0, 0.0], [-7.047, 12.206, 0.0], [0.0, 0.0, 16.0]], "empty": ["Pt -1.71 0.99 -0.07", "S -1.75 -1.01 -1.29", "Pt -3.51 4.05 0.02", "S -1.72 3.00 1.23", "S -3.53 2.04 -1.23", "Pt 0.00 -1.98 -0.07", "S 1.73 -2.99 1.23", "S 0.00 -4.08 -1.23", "Pt 1.71 0.99 -0.07", "S 3.46 -0.01 1.23", "S 1.75 -1.01 -1.29", "Pt 0.00 4.06 -0.02", "S 1.72 3.00 1.23", "S 0.00 2.02 -1.29", "S -1.77 5.08 -1.25", "Pt 3.51 -2.03 -0.02", "S 3.53 2.04 -1.23", "S 1.77 5.08 -1.25", "Pt -5.26 1.01 0.02", "S -3.46 -0.01 1.23", "S -5.28 -1.01 -1.25", "S -5.27 3.05 1.29", "Pt -3.51 -2.03 -0.02", "S -1.73 -2.99 1.23"], "landing_from_above": ["Sb -0.02 0.04 1.73", "Pt -1.81 1.02 0.10", "S -1.74 -0.98 -1.17", "Pt -3.54 4.08 -0.01", "S -1.81 3.09 1.28", "S -3.60 2.09 -1.33", "Pt 0.02 -2.03 0.02", "S 1.79 -3.06 1.25", "S -0.01 -4.14 -1.29", "Pt 1.80 0.99 0.06", "S 3.59 -0.02 1.25", "S 1.76 -1.01 -1.21", "Pt 0.00 4.05 0.04", "S 1.78 3.05 1.29", "S -0.01 1.97 -1.13", "S -1.75 5.07 -1.24", "Pt 3.55 -2.04 -0.01", "S 3.58 2.09 -1.30", "S 1.75 5.07 -1.23", "Pt -5.31 1.03 -0.04", "S -3.60 0.01 1.26", "S -5.28 -1.02 -1.26", "S -5.30 3.06 1.21", "Pt -3.53 -2.03 0.01", "S -1.76 -3.05 1.27"], "landing_from_below": ["Sb -2.21 1.28 -2.60", "Pt -1.58 0.91 -0.06", "S -1.66 -1.13 -1.29", "Pt -3.57 4.08 -0.10", "S -1.79 2.94 1.08", "S -4.15 2.39 -1.71", "Pt 0.07 -2.01 0.02", "S 1.79 -3.02 1.34", "S 0.02 -4.13 -1.19", "Pt 1.78 0.94 0.02", "S 3.51 -0.04 1.34", "S 1.81 -1.05 -1.17", "Pt -0.01 4.05 -0.04", "S 1.71 3.00 1.27", "S 0.15 2.00 -1.29", "S -1.76 5.09 -1.31", "Pt 3.56 -2.05 0.07", "S 3.59 2.05 -1.19", "S 1.78 5.08 -1.22", "Pt -5.32 1.05 -0.10", "S -3.44 0.08 1.08", "S -5.29 -1.02 -1.31", "S -5.29 3.05 1.19", "Pt -3.51 -2.02 -0.04", "S -1.74 -2.98 1.27"]}, "notes_on_the_results": {"doubts": ["The finer k-mesh moved r²SCAN+rVV10's binding energy from 3.23 to 3.52 eV, so it probably depends on the cell's size too.", "The finer k-mesh moved r²SCAN+rVV10's barrier from 2.77 to 3.13 eV, so it probably depends on the cell's size too."]}, "run_times": ["relaxation with r²SCAN+rVV10 in our DFT code (3 atoms): 8 s on 8 vCPUs (AMD EPYC).", "starting structures, relaxed by the learned potential PET-MAD-S 1.6 (47 atoms): 30 s on 4 vCPUs (AMD EPYC).", "r²SCAN+rVV10 relaxations in our DFT code, with searches for lower electronic states, 20 runs (47 to 48 atoms): 68 to 2,106 s each on 16 vCPUs (AMD EPYC, Intel Xeon).", "a search for resting places and paths, by the learned potential PET-MAD-S 1.6 (48 atoms): 649 s on 8 vCPUs (AMD EPYC).", "r²SCAN+rVV10 climbing elastic band in our DFT code, with a search for lower electronic states at its top, 2 runs (48 atoms): 755 to 1,256 s each on 16 vCPUs (AMD EPYC, Intel Xeon).", "single points in our DFT code, with searches for lower electronic states, by r²SCAN+rVV10, rev-vdW-DF2, RPBE, 5 runs (1 to 48 atoms): 105 to 521 s each on 16 vCPUs (AMD EPYC).", "HSE06+rVV10 single point in our DFT code, started from r²SCAN+rVV10's, with searches for lower electronic states, 3 runs (48 atoms): 33 to 73 s each on one H100.", "single points in our DFT code, with searches for lower electronic states, by r²SCAN+rVV10 (47 atoms): 350 s on 16 vCPUs (AMD EPYC).", "HSE06+rVV10 single point in our DFT code, started from r²SCAN+rVV10's, with searches for lower electronic states, 2 runs (1 to 47 atoms): 12 to 29 s each on one H200.", "r²SCAN+rVV10 relaxation of the solid metal in our DFT code (2 atoms): 22 s on 8 vCPUs (AMD EPYC)."]}